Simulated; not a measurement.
{"formula": "BaPt4As6", "space_group": "C2/c", "property": "elastic stiffness", "method": {"name": "r²SCAN, from the stresses under strains of about 1% with the atoms relaxed, at 0 K", "program": "dft", "known_error": "In our tests of r²SCAN on semiconductors and insulators without moments, the bulk modulus was typically 6% from the measured one (167 crystals), and the shear modulus 4%, mostly too high (57)."}, "notes": ["The constants are the independent ones, in Voigt's notation, with x along a and y in the plane of a and b.", "The first three moduli are a polycrystal's, as Hill's means of Reuss's and Voigt's bounds, and they give the sound speeds and the Debye temperature. The hydrostatic bulk modulus is a single crystal's, in the limit of zero pressure. The minimum conductivity is Cahill's estimate of what vibrations alone would carry in the same solid fully disordered, at high temperature, and isn't the crystal's.", "An elastically stable crystal can still have unstable vibrations.", "The values leave out spin–orbit coupling."], "caution": "The crystal's structure or ground state is in some doubt; see the notes after the results.", "structure": {"cell": {"a": 8.756, "b": 8.383, "c": 12.067, "beta": 90.7}, "sites": [["Ba", "4e", 0, 0.1029, 0.25], ["Pt", "4a", 0, 0, 0], ["Pt", "4b", 0, 0.5, 0], ["Pt", "8f", 0.2144, 0.2071, 0.7503], ["As", "8f", 0.1143, 0.4787, 0.6916], ["As", "8f", 0.1319, 0.2461, 0.9458], ["As", "8f", 0.2496, 0.3722, 0.4447]], "relaxed_in": "r²SCAN", "starting_structure": "a calculated one from the Materials Project"}, "values": {"bulk_modulus_GPa": 124, "shear_modulus_GPa": 62.0, "young_modulus_GPa": 159, "poisson_ratio": 0.29, "elastically_stable": true, "elastic_constants_GPa": {"C11": 202, "C12": 105, "C13": 58.4, "C22": 216, "C23": 65.3, "C33": 244, "C44": 41.9, "C55": 48.4, "C66": 93.4, "C15": 3.3, "C25": -2.1, "C35": -6.5, "C46": -1.6}, "density_g_per_cm3": 10.3, "hydrostatic_bulk_modulus_GPa": 124, "bulk_modulus_bounds_GPa": [124, 124], "shear_modulus_bounds_GPa": [58.4, 65.6], "universal_anisotropy_index": 0.62, "bulk_over_shear_modulus": 2.0, "young_moduli_along_x_y_z_GPa": [147, 156, 218], "linear_compressibilities_along_x_y_z_per_TPa": [2.92, 2.37, 2.78], "longitudinal_sound_speed_km_per_s": 4.49, "transverse_sound_speed_km_per_s": 2.46, "mean_sound_speed_km_per_s": 2.74, "debye_temperature_K": 300, "minimum_lattice_thermal_conductivity_W_per_m_K": 0.71}, "ground_state": {"method": "r²SCAN", "program": "dft", "energy_above_hull_meV_per_atom": 0, "magnetic_order": "none"}, "notes_on_the_results": {"notes": ["The remaining notes are on the crystal's structure and ground state.", "In r²SCAN, a gap as narrow as this crystal's is often half the real one, or less."]}, "run_times": {"this_property": ["r²SCAN relaxation in a fixed cell for the elastic constants, 4 runs (22 atoms, 128 k-points, 4 steps): 34 s to 1.7 min each on 16 vCPUs (AMD EPYC), summing to 5.1 min.", "r²SCAN relaxation in a fixed cell for the elastic constants, 4 runs (22 atoms, 128 k-points, 4 steps): 1.9 to 3.4 min each on 4 vCPUs, summing to 12 min.", "r²SCAN relaxation in a fixed cell for the elastic constants (22 atoms, 128 k-points, 5 steps): 6 s on one H100 GPU.", "Together these used 2.2 vCPU-hours and 6 s of an H100."]}}